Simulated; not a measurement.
{"formula": "Cs3(BH4)(B12H12)", "space_group": "P23", "property": "electronic permittivity and Born charges", "method": {"name": "HSE06 perturbation theory, with the ions held, on the structure from r²SCAN", "program": "dft", "known_error": "In our tests of HSE06 on 19 crystals without moments, the electronic permittivity was typically 2% from the measured one, and at worst 35% too low."}, "notes": ["The indices and the reflectance, at normal incidence, hold well below the gap and above the vibrations, and the polarisability is by Clausius and Mossotti's relation.", "Tensors have x along a and y in the plane of a and b, and a Born tensor is that of the atom at its site's listed position, with a row for each direction of the field. An element's sites are numbered in the structure's order.", "The remaining notes are on the crystal's structure and ground state.", "The gap in r²SCAN is typically 20 to 30% too narrow, by our tests."], "caution": "Some of these results are doubtful; see the notes after them.", "structure": {"cell": {"a": 7.804}, "sites": [["Cs", "3c", 0, 0.5, 0.5], ["B", "1b", 0.5, 0.5, 0.5], ["B", "12j", 0, 0.1132, 0.184], ["H", "4e", 0.4089, 0.4089, 0.4089], ["H", "12j", 0, 0.1893, 0.3166]], "relaxed_in": "r²SCAN", "starting_structure": "a calculated one from the Materials Cloud three-dimensional crystals database, as copied in the data set Massive Atomic Diversity"}, "values": {"electronic_permittivity": 2.35, "refractive_index": 1.53, "principal_refractive_indices": [1.532, 1.532, 1.532], "birefringence": 0.0, "reflectance_below_the_gap": 0.044, "electronic_polarisability_Å3_per_formula_unit": 35.1, "electronic_permittivity_tensor": [[2.35, 0, 0], [0, 2.35, 0], [0, 0, 2.35]], "born_charges_e": [{"site": "Cs", "mean": 1.3, "tensor": [[1.19, 0, 0], [0, 1.43, 0], [0, 0, 1.29]]}, {"site": "B1", "mean": 0.31}, {"site": "B2", "mean": 0.08, "tensor": [[-0.08, 0, 0], [0, 0.03, 0.24], [0, 0.19, 0.3]]}, {"site": "H1", "mean": -0.39, "tensor": [[-0.39, -0.17, -0.17], [-0.17, -0.39, -0.17], [-0.17, -0.17, -0.39]]}, {"site": "H2", "mean": -0.31, "tensor": [[-0.11, 0, 0], [0, -0.29, -0.29], [0, -0.27, -0.52]]}]}, "ground_state": {"method": "r²SCAN", "program": "dft", "energy_above_hull_meV_per_atom": 33, "magnetic_order": "none"}, "notes_on_the_results": {"notes": ["The structure's stability wasn't tested in HSE06. In r²SCAN a vibration at Γ is imaginary, at 61i cm⁻¹."]}, "run_times": {"this_property": ["HSE06 single point (32 atoms, 2×2×2 k-mesh): 8 s on 16 vCPUs (AMD EPYC).", "HSE06 DFPT permittivity and Born charges with their ground state (32 atoms, 2×2×2 k-mesh, further k-points of its own for the field's response): 33 s on 16 vCPUs (AMD EPYC).", "Together these used 11 vCPU-minutes."]}}